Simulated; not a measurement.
{"formula": "CsBiNb2O7", "space_group": "Pmc2_1", "property": "orbital make-up of the electronic states", "method": {"name": "r²SCAN, with Löwdin's projections of the states", "program": "our DFT code", "known_error": "In our tests on 61 crystals, our DFT code and VASP agreed within 0.05 eV on a centre and 1 point on a share nine times in ten, but another choice of orbitals often changes a share by 10 to 60% of itself, and typically moves a centre by 0.1 eV, or by 0.3 for an early metal's d and 0.7 for a metal's p."}, "notes": ["Our DFT code projects the states on free atoms' orbitals, made orthogonal by Löwdin's method, and our own script averages over energy, so counts and shares are approximate.", "A shell's centre is the mean energy of the middle 80% of its filled states, over all its element's atoms, and its marks are the means around their 10% and 90% points. Its count includes its share of the bonds, so a formally empty shell has one too.", "What a shell has below the lowest energy that is counted, as in the 2s bands of N, O and F, is left out, so its count can be short.", "Energies are from the valence-band top, and states are counted down to −12 eV, or −17 for Cs 5p and Bi 6s. A shell may have gaps between its marks, so its centre is a mean and needn't be a level. Weight in a distant band can pull a mark far out, and the centre too.", "The shares of the highest filled and the lowest empty state are means over any states that are degenerate with them. Those within 0.3 eV can differ, since a flatter band nearby can outweigh that state.", "The rest of the states lies in shells that aren't named, such as most elements' outer s, or in no orbital, as between the atoms. Most metals' empty p shells aren't projected on, so their neighbours' counts and shares take in part of that weight.", "The empty d shell of Cs isn't projected on, so the other atoms' shares take in part of that weight.", "These states are calculated without spin–orbit coupling, which would split Bi 6p and Cs 5p."], "values": {"filled_shells": {"Cs 5p": {"electrons_per_atom": 6.0, "centre_eV": -6.3, "lower_mark_eV": -6.9, "upper_mark_eV": -5.3}, "Bi 6s": {"electrons_per_atom": 1.8, "centre_eV": -7.64, "lower_mark_eV": -9.3, "upper_mark_eV": -0.7}, "Bi 6p": {"electrons_per_atom": 1.3, "centre_eV": -3.23, "lower_mark_eV": -4.9, "upper_mark_eV": -1.1}, "Nb 4d": {"electrons_per_atom": 2.6, "centre_eV": -3.37, "lower_mark_eV": -4.8, "upper_mark_eV": -1.7}, "O 2p": {"electrons_per_atom": 4.9, "centre_eV": -2.13, "lower_mark_eV": -4.5, "upper_mark_eV": -0.6}}, "shares_within_0.3_eV_of_the_valence_band_top_percent": {"O 2p": 84, "Bi 6s": 9, "Bi 6p": 3, "Nb 4d": 1, "the rest": 3}, "shares_within_0.3_eV_of_the_conduction_band_bottom_percent": {"Nb 4d": 89, "O 2p": 9, "the rest": 1}, "shares_of_the_highest_filled_state_percent": {"O 2p": 87, "Bi 6s": 7, "Bi 6p": 2, "the rest": 3}, "shares_of_the_lowest_empty_state_percent": {"Nb 4d": 93, "O 2p": 6, "the rest": 1}}, "structure": {"cell": {"a": 11.539, "b": 5.417, "c": 5.495}, "sites": [["Cs", "2a", 0, 0.2426, 0], ["Bi", "2b", 0.5, 0.223, 0.0585], ["Nb", "4c", 0.2932, 0.2543, 0.4933], ["O", "2b", 0.5, 0.1773, 0.4547], ["O", "4c", 0.1409, 0.2752, 0.4968], ["O", "4c", 0.3169, 0.0547, 0.1737], ["O", "4c", 0.3409, 0.4664, 0.7626]], "relaxed_in": "r²SCAN", "starting_structure": "a calculated one from the Materials Project"}, "ground_state": {"method": "r²SCAN", "program": "our DFT code", "energy_above_hull_meV_per_atom": 0, "magnetic_order": "none"}, "notes_on_the_results": {"notes": ["The highest energy at which Cs 5p holds most of the states is −5.50 eV, and the next band begins 0.40 eV above that.", "The remaining notes are on the crystal's structure and ground state.", "Without spin–orbit coupling, a wide gap in r²SCAN of an oxide of Bi is typically within about 10% of the measured edge of absorption."]}, "run_times": {"this_property": ["Our DFT code, r²SCAN single point with density of states (22 atoms, 75 k-points, 500-point k-mesh for the density of states): 63 s on 16 vCPUs (AMD EPYC)."]}}